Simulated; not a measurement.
{"formula": "BiTi4S8", "space_group": "F-43m", "property": "magnetic ground state among collinear orders", "method": {"name": "r²SCAN", "program": "dft", "known_error": "On metals with no moment on V to Ni or in an f shell in our tests, it told rightly whether a magnet has a net moment or is an antiferromagnet in 4 of 7, gave moments to 7 of 18 that have no magnetic order, and made weak magnets' moments several times too large. Its competing phases and elements may have used any of our builds. Put on one zero, their energies agreed within 0.13 meV per atom in nine of ten, but about one magnetic run in fifty ended in another state."}, "notes": ["The moments are spins alone, and a site's is that within a sphere whose radius is about 0.4 of its atom's shortest bond.", "A label such as S1 counts that element's sites, in the structure's order.", "The values with spin–orbit coupling rest on a further run, with no atom moved and the spins started along c. All the others leave it out.", "The polarisation is averaged over about 0.1 eV.", "Without a U, r²SCAN can turn an insulating sulfide or selenide with moments into a metal, as r²SCAN did GaV₄S₈ in our tests, though most such metals had no gap in HSE06 either.", "r²SCAN can give a metal moments that are too large, or that the real one lacks, and can choose the wrong order."], "caution": "Some of these results are doubtful; see the notes after them.", "values": {"magnetic_order": "ferromagnetic", "kind_of_order_is_decided_in_this_method": true, "net_moment_μB_per_formula_unit": 3.0, "magnetisation_T": 0.12, "site_moments_μB": {"Ti": 0.59, "S1": -0.04}, "spin_polarisation_at_fermi_level_percent": 100, "whole_band_gap_of_the_insulating_spin_eV": 0.58, "with_spin_orbit": {"sizes_of_spin_moments_μB": {"Ti": 0.59}, "net_spin_moment_μB_per_formula_unit": 2.98}, "without_it_on_the_same_k_points": {"sizes_of_spin_moments_μB": {"Ti": 0.59}, "net_spin_moment_μB_per_formula_unit": 3.0}, "list_of_orders": [{"order": "parallel spins", "energy_meV_per_magnetic_atom": 0}, {"order": "spins opposed in none of the Ti–Ti pairs at 3.28 Å, 2/3 at 4.07 Å and 2/3 at 6.37 Å", "energy_meV_per_magnetic_atom": 5.7}, {"order": "spins opposed in none of the Ti–Ti pairs at 3.28 Å, half at 4.07 Å and half at 6.37 Å", "energy_meV_per_magnetic_atom": 10.0}, {"order": "spins opposed in 2/3 of the Ti–Ti pairs at 3.28 Å, 2/3 at 4.07 Å and 1/3 at 6.37 Å (0.4 μB on Ti)", "energy_meV_per_magnetic_atom": 55}]}, "structure": {"cell": {"a": 10.39}, "sites": [["Bi", "4a", 0, 0, 0], ["Ti", "16e", 0.3884, 0.3884, 0.3884], ["S", "16e", 0.1448, 0.1448, 0.1448], ["S", "16e", 0.6193, 0.6193, 0.6193]], "relaxed_in": "r²SCAN", "starting_structure": "a calculated one from the Alexandria database"}, "ground_state": {"method": "r²SCAN", "program": "dft", "energy_above_hull_meV_per_atom": 95}, "notes_on_the_results": {"notes": ["By their coarse meshes of k-points, the list's energies can be several meV off.", "This is the lowest state found from seven collinear starts. The list's distances and energies, per Ti, are from rougher runs with fewer k-points, on the structure relaxed from parallel spins. With the full k-points, and relaxed only where that promised a gain, the best other state lies 6.0 meV per Ti higher. The list leaves out further states, from +55 up.", "The Ti ions lie on a symmetry axis and, by a rough count from the net moment, may have their d level partly filled, and no run started from a Jahn–Teller distortion that alternates from ion to ion. So r²SCAN could have missed a gap that needs such a distortion, or an order of the orbitals or charges.", "It is a half-metal, with its gap in the minority spin."]}}